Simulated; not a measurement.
{"material": "Sc₅Si₃ on F-terminated diamond(111)", "family": "contacts to diamond", "design": {"semiconductor": "diamond", "face": "(111)", "contact": "Sc5Si3", "termination": "F"}, "name": "Sc₅Si₃ on F-terminated diamond(111)", "semiconductor": "diamond", "semiconductor_face": "(111)", "contact": "Sc5Si3", "contact_structure": "Mn₅Si₃ type", "contact_space_group": "P6_3/mcm", "spin": "none, so any magnetic order is left out", "terminating_element": "F", "segregated_element": null, "method": "Periodic cells of alternating semiconductor and contact, each with two interfaces and its own orientation of the contact, which takes the strain. The learned potential PET-MAD chose each cell's endings and arrangement. Our DFT code then relaxed all but the semiconductor's middle in r²SCAN (PAW, 480 eV). That build's own runs of the bulk crystals set its energies and levels against tables of the crystals' lattices, energies of formation and HSE06 band edges. Those tables and the comparison with measurements were made beforehand, with older builds of our DFT code. A barrier joins r²SCAN's Fermi level to the bulk's HSE06 band edges through the electrostatic potential in that middle, with spin–orbit coupling in the valence edge. It and the interface energy are means of the cell's two interfaces. The interface energy is against the bulk semiconductor and the strained contact, whose strain energy is the learned potential's, at the chemical potentials given, which are in the middle of any range that is left free, and against the pure element for any added atoms. That with no reservoir has each cell at the potentials that favour it least, of those that the two crystals allow. A relaxation has settled once its forces are under 0.12 eV/Å and the next step promises under 0.03 eV, or once they are under 0.35 eV/Å and two steps have gained under 0.03 eV.", "check_against_measurements": {"summary": "This method failed its comparison with measurements on such contacts. Against published hole barriers of 38 contacts on bare or terminated diamond, it was 0.62 eV off (root mean square), and 0.31 eV too high on average. The difference between two contacts or terminations was 0.66 eV off, which ties with the 0.67 eV of predicting none. Compounds and interface energies are unchecked. That comparison came before terminated faces were made to keep their order, and a rerun of most of those cases was no better. The calculated gap is 5.30 eV, against a measured 5.47 (as quoted by Baumann and Nemanich, Journal of Applied Physics 83, 2072, 1998). So these values are this method's, and aren't known to be a real contact's.", "properties": {}}, "notes": ["with one cell, the barrier is that of the arrangement found, and another search could give a different one", "the interface energy includes the added atoms' binding, against their own gas or crystal, so it can be negative", "every interface is clean and at 0 K; the search lets the outer 3 to 4 Å of each crystal mix, which for a reactive metal can take up most or all of the contact, as that may be only 11 Å thick", "the search is short and can miss the lowest arrangement, and the barriers have no image lowering or band bending", "the k-mesh is shifted to leave out the zone's centre, so states at a band's very edge aren't sampled; a negative barrier means that the Fermi level lies in the band, and its size is rough", "VASP supplied the band edges' small steps from the k-mesh to the true extrema, and the spin–orbit shift", "each face has one terminating atom for each of its outer atoms, and the search favoured arrangements that keep that layer on it under the contact"], "caution": "Some of these results are doubtful; see the notes after them.", "electron_barrier_eV": 0.52, "hole_barrier_eV": 4.78, "hse06_band_gap_eV": 5.3, "interface_energy_J_per_m2": -5.12, "interface_energy_with_no_reservoir_J_per_m2": -4.9, "values_are": "means over the cells", "cells_without_a_result": 0, "barrier_standard_error_eV": 0.52, "barrier_standard_error_is": "from the difference between a cell's two interfaces", "chemical_potentials_against_the_elements_eV": {"C": 0.0, "Sc": -0.67, "Si": -1.11}, "cells": [{"contact_face": "(0001)", "contact_strains_percent": [-4.2, -4.2], "area_angstrom2": 49.4, "formula": "C162F18Sc22Si12", "electron_barrier_eV": 0.52, "hole_barrier_eV": 4.78, "interface_energy_J_per_m2": -5.12, "rough_electron_barriers_at_the_semiconductors_upper_and_lower_faces_from_the_field_in_its_middle_eV": [1.04, 0.0], "k_mesh": [4, 4, 1], "largest_force_eV_per_angstrom": 0.279, "relaxation_settled": true, "thickest_mixed_layer_angstrom": 0.0, "contact_atoms": 34, "contact_atoms_over_3.6_angstrom_from_the_semiconductors": 33, "structure_from_the_learned_potential": {"lattice_angstrom": [[7.553, 0.0, 0.0], [-3.777, 6.541, 0.0], [-1.268, 2.181, 35.477]], "species": ["Sc", "Sc", "Sc", "Sc", "Sc", "Si", "Si", "Si", "Sc", "Sc", "F", "F", "F", "F", "F", "F", "F", "F", "F", "C", "C", "C", "C", "C", "C", "C", "C", "C", "C", "C", "C", "C", "C", "C", "C", "C", "C", "C", "C", "C", "C", "C", "C", "C", "C", "C", "C", "C", "C", "C", "C", "C", "C", "C", "C", "C", "C", "C", "C", "C", "C", "C", "C", "C", "C", "C", "C", "C", "C", "C", "C", "C", "C", "C", "C", "C", "C", "C", "C", "C", "C", "C", "C", "C", "C", "C", "C", "C", "C", "C", "C", "C", "C", "C", "C", "C", "C", "C", "C", "C", "C", "C", "C", "C", "C", "C", "C", "C", "C", "C", "C", "C", "C", "C", "C", "C", "C", "C", "C", "C", "C", "C", "C", "C", "C", "C", "C", "C", "C", "C", "C", "C", "C", "C", "C", "C", "C", "C", "C", "C", "C", "C", "C", "C", "C", "C", "C", "C", "C", "C", "C", "C", "C", "C", "C", "C", "C", "C", "C", "C", "C", "C", "C", "C", "C", "C", "C", "C", "C", "C", "C", "C", "C", "C", "C", "C", "C", "C", "C", "C", "C", "F", "F", "F", "F", "F", "F", "F", "F", "F", "Sc", "Sc", "Si", "Si", "Si", "Sc", "Sc", "Sc", "Sc", "Sc", "Sc", "Si", "Sc", "Si", "Sc", "Si", "Sc", "Sc", "Sc", "Si", "Sc", "Si", "Sc", "Si"], "cartesian_positions_angstrom": [[0.001, -0.001, -14.716], [0.006, 4.373, -14.713], [2.866, 3.763, -13.481], [2.869, 0.603, -13.482], [5.601, 2.182, -13.491], [0.73, 2.182, -13.099], [-2.253, 4.823, -13.092], [1.532, 6.086, -13.082], [0.009, 0.008, -11.602], [-0.001, 4.357, -11.596], [1.276, 0.731, -9.864], [6.288, 0.744, -9.87], [3.769, 5.078, -9.866], [3.783, 0.719, -9.849], [-1.277, 5.102, -9.865], [-0.002, 2.893, -9.857], [5.054, 2.918, -9.859], [1.272, 5.09, -9.861], [2.494, 2.926, -9.856], [3.777, 0.731, -8.462], [2.517, 2.91, -8.463], [5.034, 2.908, -8.458], [6.289, 0.73, -8.439], [1.261, 0.729, -8.433], [3.774, 5.088, -8.439], [-1.259, 5.088, -8.428], [-0.001, 2.914, -8.429], [1.254, 5.085, -8.429], [5.029, 1.455, -7.967], [2.526, 1.459, -7.97], [3.776, 3.634, -7.968], [-0.003, 1.457, -7.97], [2.518, 5.816, -7.972], [-2.521, 5.813, -7.966], [-1.26, 3.633, -7.965], [1.258, 3.633, -7.968], [-0.002, 5.819, -7.967], [3.776, 3.635, -6.416], [2.517, 1.454, -6.42], [5.035, 1.452, -6.416], [-0.002, 1.454, -6.411], [-1.259, 3.635, -6.414], [-2.518, 5.816, -6.413], [2.518, 5.816, -6.412], [1.258, 3.631, -6.414], [-0.004, 5.814, -6.41], [3.777, 2.18, -5.902], [5.037, 4.362, -5.901], [2.514, 0.003, -5.9], [-1.262, 2.182, -5.903], [1.261, 2.179, -5.901], [2.517, 4.36, -5.903], [5.034, 0.0, -5.902], [0.002, -0.0, -5.905], [-0.001, 4.36, -5.903], [-0.004, -0.001, -4.363], [3.776, 2.181, -4.359], [2.516, 4.362, -4.362], [1.26, 2.179, -4.361], [-2.52, 4.362, -4.362], [2.518, 0.001, -4.362], [6.294, 2.179, -4.361], [-0.0, 4.362, -4.363], [5.035, -0.002, -4.362], [5.037, 2.908, -3.85], [3.776, 5.09, -3.848], [6.291, 0.727, -3.852], [-0.001, 2.907, -3.856], [-1.259, 5.089, -3.85], [1.257, 0.725, -3.849], [2.517, 2.908, -3.849], [1.256, 5.088, -3.85], [3.778, 0.725, -3.849], [5.036, 2.907, -2.313], [3.777, 5.088, -2.313], [6.294, 0.727, -2.313], [0.0, 2.907, -2.313], [-1.259, 5.088, -2.313], [1.259, 0.727, -2.313], [2.518, 2.907, -2.313], [1.259, 5.088, -2.313], [3.777, 0.727, -2.313], [-1.259, 3.634, -1.799], [-2.518, 5.814, -1.799], [0.0, 1.454, -1.799], [1.259, 3.634, -1.799], [0.0, 5.814, -1.799], [2.518, 1.454, -1.799], [3.777, 3.634, -1.799], [2.518, 5.814, -1.799], [5.036, 1.454, -1.799], [-1.259, 3.634, -0.257], [-2.518, 5.814, -0.257], [0.0, 1.454, -0.257], [1.259, 3.634, -0.257], [0.0, 5.814, -0.257], [2.518, 1.454, -0.257], [3.777, 3.634, -0.257], [2.518, 5.814, -0.257], [5.036, 1.454, -0.257], [0.0, 4.361, 0.257], [2.518, 0.0, 0.257], [1.259, 2.18, 0.257], [2.518, 4.361, 0.257], [5.036, 0.0, 0.257], [3.777, 2.18, 0.257], [5.036, 4.361, 0.257], [0.0, 0.0, 0.257], [-1.259, 2.18, 0.257], [0.0, 4.361, 1.799], [2.518, 0.0, 1.799], [1.259, 2.18, 1.799], [2.518, 4.361, 1.799], [5.036, 0.0, 1.799], [3.777, 2.18, 1.799], [5.036, 4.361, 1.799], [-3.777, 6.541, 1.799], [-1.259, 2.18, 1.799], [1.259, 5.088, 2.313], [3.777, 0.727, 2.313], [2.518, 2.907, 2.313], [3.777, 5.088, 2.313], [6.294, 0.727, 2.313], [5.036, 2.907, 2.313], [-1.259, 5.088, 2.313], [1.259, 0.727, 2.313], [0.0, 2.907, 2.313], [1.26, 5.084, 3.851], [3.777, 0.724, 3.854], [2.516, 2.908, 3.85], [3.774, 5.084, 3.85], [6.297, 0.726, 3.851], [5.033, 2.902, 3.85], [-1.261, 5.085, 3.851], [1.26, 0.725, 3.852], [0.0, 2.905, 3.851], [-0.0, 5.809, 4.36], [3.778, 3.63, 4.365], [5.036, 1.449, 4.363], [-2.519, 5.81, 4.362], [-1.261, 3.63, 4.361], [0.002, 1.45, 4.361], [2.52, 1.453, 4.363], [1.257, 3.631, 4.368], [2.52, 5.812, 4.362], [0.004, 5.807, 5.901], [3.772, 3.633, 5.909], [-1.259, 3.63, 5.904], [5.034, 1.445, 5.905], [0.003, 1.453, 5.9], [2.522, 1.455, 5.905], [2.515, 5.811, 5.903], [1.257, 3.635, 5.907], [-2.52, 5.807, 5.902], [-0.002, 4.355, 6.418], [2.519, -0.003, 6.405], [3.781, 2.176, 6.418], [1.26, 2.181, 6.417], [-2.52, 4.352, 6.418], [5.034, -0.005, 6.418], [6.292, 2.177, 6.408], [-0.002, -0.004, 6.415], [2.514, 4.359, 6.423], [0.004, 4.362, 7.972], [-2.521, 4.361, 7.969], [3.775, 2.182, 7.971], [5.035, -0.007, 7.97], [0.002, -0.004, 7.967], [-1.261, 2.179, 7.966], [2.516, -0.003, 7.958], [1.262, 2.184, 7.969], [2.515, 4.361, 7.975], [3.774, 0.724, 8.426], [-1.262, 5.087, 8.429], [1.26, 0.726, 8.429], [6.296, 0.727, 8.438], [5.035, 2.907, 8.436], [-0.005, 2.906, 8.435], [2.517, 2.909, 8.463], [1.26, 5.086, 8.469], [3.774, 5.088, 8.461], [1.258, 5.104, 9.864], [2.517, 2.901, 9.856], [3.79, 0.727, 9.853], [-1.248, 5.071, 9.859], [3.772, 5.088, 9.858], [6.294, 0.718, 9.869], [0.0, 2.917, 9.864], [1.255, 0.745, 9.854], [5.028, 2.911, 9.864], [2.516, 0.008, 11.6], [-1.266, 2.188, 11.61], [0.986, 1.73, 13.083], [-1.991, 4.367, 13.091], [4.769, 0.466, 13.089], [3.423, 2.789, 13.494], [0.692, 4.37, 13.496], [3.426, 5.948, 13.494], [2.51, 0.011, 14.719], [-1.264, 2.186, 14.72], [4.321, 4.366, 16.309], [-0.491, 4.369, 16.231], [1.609, 2.802, 16.318], [0.236, 0.426, 16.234], [1.608, 5.932, 16.318], [4.014, 1.766, 16.241], [-1.261, 2.19, 17.742], [2.508, 0.001, 17.742], [3.417, 2.801, 19.164], [4.787, 0.426, 19.241], [3.417, 5.933, 19.173], [1.012, 1.766, 19.245], [0.704, 4.367, 19.179], [-2.038, 4.368, 19.253]]}, "structure_relaxed_in_r2scan": {"lattice_angstrom": [[7.553, 0.0, 0.0], [-3.777, 6.541, 0.0], [-1.468, 2.208, 36.079]], "species": ["Sc", "Sc", "Sc", "Sc", "Sc", "Si", "Si", "Si", "Sc", "Sc", "F", "F", "F", "F", "F", "F", "F", "F", "F", "C", "C", "C", "C", "C", "C", "C", "C", "C", "C", "C", "C", "C", "C", "C", "C", "C", "C", "C", "C", "C", "C", "C", "C", "C", "C", "C", "C", "C", "C", "C", "C", "C", "C", "C", "C", "C", "C", "C", "C", "C", "C", "C", "C", "C", "C", "C", "C", "C", "C", "C", "C", "C", "C", "C", "C", "C", "C", "C", "C", "C", "C", "C", "C", "C", "C", "C", "C", "C", "C", "C", "C", "C", "C", "C", "C", "C", "C", "C", "C", "C", "C", "C", "C", "C", "C", "C", "C", "C", "C", "C", "C", "C", "C", "C", "C", "C", "C", "C", "C", "C", "C", "C", "C", "C", "C", "C", "C", "C", "C", "C", "C", "C", "C", "C", "C", "C", "C", "C", "C", "C", "C", "C", "C", "C", "C", "C", "C", "C", "C", "C", "C", "C", "C", "C", "C", "C", "C", "C", "C", "C", "C", "C", "C", "C", "C", "C", "C", "C", "C", "C", "C", "C", "C", "C", "C", "C", "C", "C", "C", "C", "C", "F", "F", "F", "F", "F", "F", "F", "F", "F", "Sc", "Sc", "Si", "Si", "Si", "Sc", "Sc", "Sc", "Sc", "Sc", "Sc", "Si", "Sc", "Si", "Sc", "Si", "Sc", "Sc", "Sc", "Si", "Sc", "Si", "Sc", "Si"], "cartesian_positions_angstrom": [[0.035, -0.122, -15.064], [0.05, 4.509, -15.055], [2.878, 3.824, -13.8], [2.866, 0.56, -13.819], [5.649, 2.204, -13.856], [0.788, 2.195, -13.663], [-2.23, 4.808, -13.274], [1.547, 6.126, -13.3], [0.042, 0.173, -12.035], [0.059, 4.222, -12.027], [1.28, 0.718, -9.86], [6.298, 0.72, -9.858], [3.784, 5.084, -9.851], [3.779, 0.722, -9.844], [-1.253, 5.084, -9.856], [0.012, 2.881, -9.91], [5.039, 2.902, -9.838], [1.274, 5.089, -9.862], [2.532, 2.9, -9.841], [3.781, 0.72, -8.477], [2.522, 2.902, -8.472], [5.04, 2.903, -8.473], [6.3, 0.726, -8.463], [1.266, 0.723, -8.463], [3.78, 5.082, -8.464], [-1.252, 5.082, -8.463], [0.004, 2.908, -8.448], [1.263, 5.083, -8.462], [5.039, 1.449, -7.974], [2.522, 1.449, -7.974], [3.779, 3.631, -7.971], [0.006, 1.457, -7.98], [2.52, 5.813, -7.976], [-2.513, 5.811, -7.976], [-1.25, 3.629, -7.976], [1.259, 3.631, -7.978], [0.004, 5.808, -7.973], [3.779, 3.632, -6.42], [2.519, 1.453, -6.422], [5.04, 1.451, -6.421], [0.004, 1.452, -6.421], [-1.253, 3.632, -6.421], [-2.518, 5.812, -6.421], [2.519, 5.812, -6.422], [1.262, 3.633, -6.424], [0.001, 5.813, -6.423], [3.779, 2.178, -5.909], [5.039, 4.358, -5.909], [2.518, -0.001, -5.911], [-1.256, 2.18, -5.909], [1.26, 2.182, -5.91], [2.52, 4.36, -5.91], [5.036, -0.002, -5.911], [-0.001, -0.003, -5.91], [0.004, 4.36, -5.91], [-0.001, -0.001, -4.368], [3.779, 2.177, -4.366], [2.521, 4.36, -4.368], [1.261, 2.181, -4.367], [-2.516, 4.36, -4.368], [2.515, -0.0, -4.368], [6.298, 2.178, -4.366], [0.003, 4.361, -4.368], [5.036, -0.003, -4.368], [5.038, 2.906, -3.855], [3.778, 5.087, -3.853], [6.293, 0.725, -3.854], [0.002, 2.909, -3.854], [-1.257, 5.088, -3.855], [1.257, 0.728, -3.854], [2.52, 2.907, -3.854], [1.262, 5.086, -3.854], [3.776, 0.723, -3.855], [5.036, 2.907, -2.313], [3.777, 5.088, -2.313], [6.294, 0.727, -2.313], [0.0, 2.907, -2.313], [-1.259, 5.088, -2.313], [1.259, 0.727, -2.313], [2.518, 2.907, -2.313], [1.259, 5.088, -2.313], [3.777, 0.727, -2.313], [-1.259, 3.634, -1.799], [-2.518, 5.814, -1.799], [0.0, 1.454, -1.799], [1.259, 3.634, -1.799], [0.0, 5.814, -1.799], [2.518, 1.454, -1.799], [3.777, 3.634, -1.799], [2.518, 5.814, -1.799], [5.036, 1.454, -1.799], [-1.259, 3.634, -0.257], [-2.518, 5.814, -0.257], [0.0, 1.454, -0.257], [1.259, 3.634, -0.257], [0.0, 5.814, -0.257], [2.518, 1.454, -0.257], [3.777, 3.634, -0.257], [2.518, 5.814, -0.257], [5.036, 1.454, -0.257], [0.0, 4.361, 0.257], [2.518, 0.0, 0.257], [1.259, 2.18, 0.257], [2.518, 4.361, 0.257], [5.036, 0.0, 0.257], [3.777, 2.18, 0.257], [5.036, 4.361, 0.257], [0.0, 0.0, 0.257], [-1.259, 2.18, 0.257], [0.0, 4.361, 1.799], [2.518, 0.0, 1.799], [1.259, 2.18, 1.799], [2.518, 4.361, 1.799], [5.036, 0.0, 1.799], [3.777, 2.18, 1.799], [5.036, 4.361, 1.799], [-3.777, 6.541, 1.799], [-1.259, 2.18, 1.799], [1.259, 5.088, 2.313], [3.777, 0.727, 2.313], [2.518, 2.907, 2.313], [3.777, 5.088, 2.313], [6.294, 0.727, 2.313], [5.036, 2.907, 2.313], [-1.259, 5.088, 2.313], [1.259, 0.727, 2.313], [0.0, 2.907, 2.313], [1.26, 5.088, 3.856], [3.779, 0.723, 3.854], [2.52, 2.906, 3.853], [3.78, 5.09, 3.856], [6.297, 0.726, 3.857], [5.037, 2.908, 3.855], [-1.258, 5.089, 3.855], [1.263, 0.727, 3.856], [0.001, 2.91, 3.855], [0.001, 5.812, 4.37], [3.777, 3.634, 4.365], [5.036, 1.454, 4.366], [-2.515, 5.815, 4.372], [-1.258, 3.636, 4.368], [0.003, 1.456, 4.365], [2.523, 1.454, 4.366], [1.262, 3.634, 4.363], [2.519, 5.813, 4.368], [0.001, 5.811, 5.912], [3.778, 3.636, 5.907], [-1.256, 3.639, 5.91], [5.036, 1.455, 5.91], [0.004, 1.454, 5.91], [2.522, 1.454, 5.906], [2.517, 5.814, 5.913], [1.26, 3.636, 5.905], [-2.516, 5.818, 5.915], [0.007, 4.358, 6.423], [2.522, 0.006, 6.416], [3.778, 2.183, 6.42], [1.265, 2.182, 6.417], [-2.519, 4.36, 6.418], [5.034, 0.001, 6.421], [6.295, 2.183, 6.415], [-0.002, 0.001, 6.424], [2.518, 4.359, 6.424], [-0.028, 4.374, 7.986], [-2.487, 4.384, 7.982], [3.779, 2.179, 7.976], [5.031, -0.0, 7.973], [0.005, -0.001, 7.978], [-1.262, 2.186, 7.967], [2.517, -0.034, 7.977], [1.261, 2.183, 7.969], [2.518, 4.362, 7.975], [3.766, 0.718, 8.455], [-1.258, 5.093, 8.515], [1.269, 0.722, 8.451], [6.293, 0.731, 8.452], [5.038, 2.923, 8.448], [-0.004, 2.91, 8.451], [2.522, 2.908, 8.462], [1.249, 5.087, 8.468], [3.787, 5.085, 8.472], [1.253, 5.096, 9.835], [2.532, 2.896, 9.834], [3.77, 0.711, 9.856], [-0.434, 4.424, 11.627], [3.79, 5.088, 9.851], [6.293, 0.734, 9.846], [0.007, 2.88, 9.837], [1.266, 0.723, 9.857], [5.028, 2.925, 9.858], [2.411, -0.277, 11.791], [-1.375, 2.527, 11.89], [0.835, 1.742, 13.185], [-2.224, 4.411, 13.86], [4.593, 0.535, 13.18], [3.25, 2.823, 13.702], [0.493, 4.406, 13.59], [3.262, 6.018, 13.694], [2.354, 0.214, 14.934], [-1.445, 2.063, 14.938], [4.108, 4.408, 16.41], [-0.733, 4.407, 16.185], [1.389, 2.839, 16.624], [0.045, 0.471, 16.559], [1.396, 5.963, 16.632], [3.827, 1.794, 16.574], [-1.423, 2.409, 17.981], [2.347, -0.141, 17.982], [3.274, 2.831, 19.34], [4.625, 0.472, 19.4], [3.278, 5.975, 19.341], [0.856, 1.796, 19.404], [0.561, 4.4, 19.628], [-2.165, 4.403, 19.701]]}}], "notes_on_the_results": {"notes": ["in cell 1 some or most of the terminating atoms have left the carbon, so the face is no longer as it's named", "in the cell the relaxation counts as settled only because its last two steps gained under 0.03 eV, so its energy could fall further", "at electron barriers under 0.36 eV the Fermi level is inside r²SCAN's own conduction band, whose electrons may hold the barrier up", "the search could add or remove atoms at the chemical potentials given, as if from a reservoir, and the interface energy includes what that gained; had the two crystals been their only source, with pure elements left over, the same cells would give −4.90 J/m², or less if those elements reacted in turn"]}, "run_times": ["structure search with the learned potential PET-MAD (214 atoms): 2,065 s on 16 vCPUs (AMD EPYC).", "r²SCAN relaxation in our DFT code (214 atoms): 806 s on 16 vCPUs (AMD EPYC).", "r²SCAN relaxation of a contact's cell in our DFT code, 2 runs (214 atoms): 202 to 339 s each on 16 vCPUs (AMD EPYC).", "r²SCAN single point of a contact's cell in our DFT code (214 atoms): 117 s on 16 vCPUs (AMD EPYC).", "r²SCAN single point of the bulk semiconductor in our DFT code (2 atoms): 3 s on 16 vCPUs (AMD EPYC).", "r²SCAN single points of the bulk references in our DFT code, 4 runs (2 to 16 atoms): 5 to 16 s each on 8 vCPUs (AMD EPYC, Intel Xeon).", "r²SCAN single points of the bulk references in our DFT code (2 atoms): 3 s on 16 vCPUs (AMD EPYC)."]}